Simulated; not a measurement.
{"formula": "MgSiAs2", "space_group": "I-42d", "property": "barrier to an ion's migration", "of": {"ion": "Mg", "charge": 2, "mechanism": "interstitial", "path": "the easiest"}, "method": {"name": "r²SCAN in a supercell, on paths from nudged elastic bands in the learned potential PET-MAD", "program": "The DFT code, with UPET 0.3.1 and ASE 3.30 for the paths", "known_error": "For insulators' own interstitials we have compared only four barriers with measurements, and plain r²SCAN was 0.2 to 0.4 eV too low for F in three fluorites, and 0.06 for Ag in AgBr."}, "notes": ["The barrier is the least energy, above the lowest form of one isolated interstitial, at which the hops that were found join into an endless path. The energy to make the interstitial, its binding to other defects, and zero-point motion are left out.", "The supercell has 64 atoms and repeats every 11.8 Å, with the crystal's lattice held. The interstitial is made by adding Mg²⁺, against a uniform background charge, so no polaron goes with it.", "The potential's own values, the hops' lengths and the size corrections come from structures that the learned potential PET-MAD relaxed and DFT didn't. The potential was trained on r²SCAN, and has no notion of charge.", "Each energy has its own size correction, for the strain between the defect and its periodic copies, which the potential finds in a cell of 320 atoms.", "Fixed settings of the search for hops, unless a run says otherwise: BFGS relaxes the defect's forms to 0.015 eV/Å or for 150 steps, whichever comes first. A band starts with 5 to 9 images between its ends, and has springs of 1 eV/Å² and the improved tangent. FIRE moves it to 0.3 eV/Å or for 25 steps, and then, with its top image climbing and looser limits for the others, to 0.04 eV/Å or for 80 steps. A band that passes a resting place is split there. A top image that hasn't settled is then moved on its own, by BFGS. A hop is given up if its ends relax to other places, if over 0.12 eV/Å is left on its top image, or if an atom jumps over 2.2 Å between images. In a larger cell BFGS relaxes each form and saddle to 0.01 eV/Å or for 110 steps, with a saddle kept from moving along its band. Any band still running 120 minutes into the search is stopped, and so is any relaxation at 180 minutes.", "Fixed settings of DFT's correction of a hop: it takes up to 10 quasi-Newton steps, which start from the potential's force constants and move no atom over 0.2 Å. They end once the next is predicted to change the energy by under 0.02 eV, or 0.06 after the last that is allowed, and that change is added. A saddle whose first forces reach 0.15 eV/Å (rms) is also tested by a step off it.", "The remaining notes are on the crystal's structure and ground state.", "The gap in r²SCAN is typically 20 to 30% too narrow, by our tests."], "caution": "Some of these results are doubtful; see the notes after them.", "structure": {"cell": {"a": 5.917, "c": 10.686}, "sites": [["Mg", "4a", 0, 0, 0], ["Si", "4b", 0, 0, 0.5], ["As", "8d", 0.2865, 0.25, 0.125]], "relaxed_in": "r²SCAN", "starting_structure": "a calculated one from the Materials Project"}, "values": {"barrier_eV": 0.31, "path_crosses_the_crystal": "in all three directions", "hops_calculated_in_DFT": [{"between": "form B and form C", "length_Å": 1.37, "saddle_above_the_lowest_form_eV": 0.27}, {"between": "form B and form C", "atoms_move_by_Å": [1.95, 1.13], "saddle_above_the_lowest_form_eV": 0.31}], "energy_above_the_lowest_form_eV": {"form A": 0.0, "form B": 0.14, "form C": 0.27}, "neighbours_of_the_ion_that_moves_farthest": {"at_the_limiting_saddle": "3 As at 2.49 to 2.72 Å and 2 Mg at 2.88 to 3.29 Å", "nearest_other_atom_there": "As at 3.14 Å", "nearest_As_there_had_they_not_moved": "2.26 to 2.77 Å", "nearest_As_when_it_is_on_its_lattice_site": "4 at 2.62 Å"}, "size_correction_in_the_barrier_eV": 0.01, "by_the_learned_potential_alone": {"barrier_eV": 0.29, "energies_along_the_limiting_hop_without_size_correction_eV": [0.09, 0.15, 0.25, 0.28, 0.26, 0.24, 0.22], "limiting_hop_bows_by_Å": 0.2}}, "ground_state": {"method": "r²SCAN", "program": "dft", "energy_above_hull_meV_per_atom": 0, "magnetic_order": "none"}, "notes_on_the_results": {"notes": ["As the potential relaxes it, without DFT, the interstitial can rest in several forms. Form A is at (0.50, 0.00, 0.51), with 4 As at 2.54 Å, 3 Mg at 2.90 to 3.09 Å and 3 Si at 2.99 to 3.02 Å. Form B, which is 0.10 eV higher, is at (0.25, 0.28, 0.38), with 6 As at 2.71 to 2.93 Å, 2 Si at 2.72 Å and 2 Mg at 2.77 Å. Form C, which is 0.24 eV higher, is a pair of Mg atoms 2.95 Å apart, in place of one on a site of Mg.", "For the lowest interstitial and the other forms, DFT's energy is that of a structure which the potential relaxed and DFT didn't, since DFT's forces on it were already small.", "On the potential's interstitial and saddle, r²SCAN found forces of 0.06 eV/Å (rms). Relaxing the saddle in r²SCAN moved atoms by up to 0.05 Å. That took 1 step for the saddle.", "In the supercell the potential has 0.28 eV for the saddle that limits its own easiest path, and on the same structures, with no atom moved, a second potential, PET-OMat, has 0.12 eV.", "The search follows a limited number of forms and hops, and can miss a lower path. Of 13 candidate hops, 7 were followed to a saddle, and 4 of those proved to be several hops in a row."]}, "run_times": {"this_property": ["The learned potential PET-MAD, relaxations and nudged elastic bands for an interstitial's hops (65 atoms, at least 7 paths, minima and saddles relaxed again with 321 atoms): 4.3 min on 16 vCPUs (Intel Xeon).", "The learned potential PET-MAD, finite-difference Hessian to precondition DFT's steps, 5 runs (65 atoms): 75 to 78 s each on 4 vCPUs (AMD EPYC), summing to 6.4 min.", "r²SCAN single point, 7 runs (65 atoms, 1 k-point, charged cell): 43 to 58 s each on 4 vCPUs (AMD EPYC), summing to 6.0 min.", "Together these used 2.0 vCPU-hours."]}}